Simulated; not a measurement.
{"series": "Selective deposition: Hf(NMe₂)₄ [tetrakis(dimethylamido)hafnium], after Hacac [acetylacetone (enol)], on two surfaces. The first is each member in turn, and the second is amorphous HfO₂ with 6.7 OH per nm²", "what_changes": "the first surface", "about": "These values are gathered from the members' own records, and the series may have further members that aren't given here. A pair of members is compared in the methods that have both. The methods disagree on it if two put it in opposite orders, each by more than any stated margin, and it's otherwise too close to tell if one is within that margin. Signs are counted likewise. A percentage is null where the mean size is within the margin. Agreement between methods doesn't show that they're right.", "quantities": [{"quantity": "the inhibitor's binding energy on the first clean surface less that on the second, in eV, which is negative where the first binds it more strongly", "methods_and_checks": ["Plane-wave PAW DFT, on periodic slabs. Learned potentials quenched any glass and proposed the poses and paths, and r²SCAN+rVV10 refined the lowest, so it gives the structures, bond lengths and charges. The other functionals' energies are single points on those structures, with hybrids only where the slab has a gap. A lower pose or path may exist, and only a few sorts of first reaction were searched. This method's transition states missed our check against measurements: r²SCAN+rVV10 put 18 of 19, mostly of small molecules on silicon and metals, lower against the gas than experiments do, and was off by 0.38 eV on average (76% of their mean size, or 3.7 decades in a rate at 250 °C), and rev-vdW-DF2 by 0.30 eV (59%). A second check judged r²SCAN+rVV10's mean errors by pass marks that we fixed beforehand. Its measurements are mostly of small molecules, and its desorptions mostly of weakly bound ones, near 200 K. The 55 free-energy barriers to desorption from metals were 22% off, mostly too high, which passes, but is no better than guessing one value for all (rev-vdW-DF2 was 30% off, mostly too low, and misses). Without Au and Ag r²SCAN+rVV10's error is 32%, which would miss. The 31 on bare oxides and graphite were 18% off, which passes (rev-vdW-DF2 was 29% off, and misses). The 20 prefactors of desorption were 1.5 decades off, mostly too high, which only just passes, but is no better than guessing one value for all. The 16 free-energy barriers to a first reaction on metals were 26% off, mostly too low, which misses (rev-vdW-DF2 was 26% off, mostly too low, and misses). The 14 free-energy barriers to a layer's decomposition on metals were 51% off, mostly too high, which misses, and is no better than guessing one value for all (rev-vdW-DF2 was 50% off, and misses). The worst was four times too high, in a perfect layer that left its fragments no free site, and 3 more layers gave no value. The 10 chances that a precursor reacts at a collision were 4.2 decades off, too high in 8, which misses, and is no better than guessing one value for all (rev-vdW-DF2 was 4.0 decades off, too high in 8, and misses). About half of those references are our estimates from the dose that saturates a face, whereas the calculation is for its best site. The 12 chances that H₂ or CH₄ reacts at a collision with a metal were 1.6 decades off, too high in 12, which passes (rev-vdW-DF2 was 1.0 decades off, too high in 10, and passes). The 43 full layers' densities were 27% off, which misses. On metals the outcome was right for 42 of 43 molecules that react on heating, and 18 of 27 that leave whole, which misses. Another 5 of its slowest cases hadn't ended. No rate was checked for a precursor of Mo, Ru or Hf, on a native oxide, or for any precursor on a layer. These are calculated steps on ideal slabs, and no forecast of whether or where a film grows, even where the methods agree. A rule that we built on such steps called 22 of 50 published cases of selective deposition rightly (44%), where always saying “no selectivity” gets 25."], "members": [{"member": "Cu₂O(100) with 5.6 bridging OH per nm² (a model of copper's native oxide)", "r²SCAN+rVV10": 0.51, "rev-vdW-DF2": 0.42, "optB88-vdW": 0.54, "HSE06-D3(BJ)": 0.55}, {"member": "TiN(111), with a full layer of O in the places of the next N, and H on one O in three", "note": "Our oxidised TiN ends in a closed, ordered layer, in which each O is bonded to three Ti, with no terminal OH or open Ti. In r²SCAN+rVV10 at 250 °C, eight inhibitors reacted 3 to 26 decades more slowly on it than on our amorphous TiO₂, so a real, disordered oxide on TiN may be far more reactive.", "r²SCAN+rVV10": 0.35, "rev-vdW-DF2": 0.21, "optB88-vdW": 0.3}, {"member": "a disordered RuO₂ layer on Ru(0001), with 3.8 OH per nm² (a model of ruthenium's native oxide)", "r²SCAN+rVV10": -0.01, "rev-vdW-DF2": 0.18, "optB88-vdW": 0.25}, {"member": "amorphous MoO₃ with 4.1 OH per nm² (a model of molybdenum's native oxide)", "note": "Its binding on oxidised Mo has these doubts. D3's coefficients for Mo switch near these structures, by a step of about 0.17 eV for each such atom, so HSE06-D3(BJ)'s values are less sure. The relaxation of the bound molecule ran out of steps, with a largest force of 0.09 eV/Å.", "r²SCAN+rVV10": 0.29, "rev-vdW-DF2": 0.29, "optB88-vdW": 0.3, "HSE06-D3(BJ)": 0.78, "ωB97M-V": 0.51}, {"member": "amorphous WO₃ with 4.1 OH per nm² (a model of tungsten's native oxide)", "note": "Its binding on oxidised W has these doubts. D3's coefficients for W switch near these structures, by a step of about 0.13 eV for each such atom, so HSE06-D3(BJ)'s values are less sure.", "r²SCAN+rVV10": 0.28, "rev-vdW-DF2": 0.24, "optB88-vdW": 0.28, "HSE06-D3(BJ)": 0.39, "ωB97M-V": 0.42}, {"member": "bare C54-TiSi₂(001)", "r²SCAN+rVV10": -1.04, "rev-vdW-DF2": -1.13, "optB88-vdW": -0.92}, {"member": "bare Co(0001)", "r²SCAN+rVV10": 0.06, "rev-vdW-DF2": 0.15, "optB88-vdW": 0.45}, {"member": "bare Mo(110)", "r²SCAN+rVV10": -1.52, "rev-vdW-DF2": -1.38, "optB88-vdW": -0.98}, {"member": "bare Pt(111)", "note": "Its binding on Pt(111) has these doubts. The program warned of the electronic state or energy of the bound molecule (unconfirmed nonmagnetic state).", "r²SCAN+rVV10": -0.11, "rev-vdW-DF2": 0.06, "optB88-vdW": 0.33}, {"member": "bare Ru(0001)", "r²SCAN+rVV10": -0.76, "rev-vdW-DF2": -0.5, "optB88-vdW": -0.07}, {"member": "bare TiN(100)", "r²SCAN+rVV10": -0.78, "rev-vdW-DF2": -0.54, "optB88-vdW": -0.49}, {"member": "bare W(110)", "r²SCAN+rVV10": -1.71, "rev-vdW-DF2": -1.44, "optB88-vdW": -0.96}, {"member": "bare cubic TaN(100), distorted", "note": "Its binding on TaN(100) has these doubts. The single point of the bound molecule has a force of 0.14 eV/Å, where the run that made its structure had 0.03. That run had no spin, and the single point has moments. Our TaN(100) has only three planes, which may be too few. ", "r²SCAN+rVV10": -2.07, "rev-vdW-DF2": -1.86, "optB88-vdW": -1.71}, {"member": "wurtzite CoO(0001) with 5.7 bridging OH per nm² (a model of cobalt's native oxide)", "note": "Its binding on oxidised Co has these doubts. One of its paths starts from a minimum at about -1.7 eV in r²SCAN+rVV10, which lies below the bound molecule but wasn't counted as whole. A molecule that settles there is held more firmly, and may face higher barriers, than is given. On the cobalt oxide, rev-vdW-DF2 and optB88-vdW nearly close the slab's gap (to 0.1 and 0.2 eV, against 0.9 in r²SCAN+rVV10 and 2.6 in HSE06-D3(BJ)), so their values there deserve less trust. For two layers' loss by heat they put the products 0.4 to 1.1 eV (18 to 36%) below r²SCAN+rVV10's, where HSE06-D3(BJ) put them 0.3 eV above.", "r²SCAN+rVV10": 0.52, "rev-vdW-DF2": 0.57, "optB88-vdW": 0.66, "HSE06-D3(BJ)": 0.74}], "agreement": {"margin": 0.05, "all methods": {"on_each_member's_sign": {"agree": 12, "disagree": 1, "too_close_to_tell": 1}, "on_each_pair's_order": {"agree": 71, "disagree": 6, "too_close_to_tell": 14}}, "rev-vdW-DF2 against r²SCAN+rVV10": {"on_each_member's_sign": {"agree": 12, "disagree": 1, "too_close_to_tell": 1}, "on_each_pair's_order": {"agree": 84, "disagree": 1, "too_close_to_tell": 6}, "mean_difference": 0.09, "mean_absolute_difference_as_percent_of_the_mean_size": 19.8, "mean_absolute_difference_in_changes_between_members_as_percent_of_their_mean_size": 16.6}, "optB88-vdW against r²SCAN+rVV10": {"on_each_member's_sign": {"agree": 12, "disagree": 1, "too_close_to_tell": 1}, "on_each_pair's_order": {"agree": 74, "disagree": 4, "too_close_to_tell": 13}, "mean_difference": 0.284, "mean_absolute_difference_as_percent_of_the_mean_size": 40.7, "mean_absolute_difference_in_changes_between_members_as_percent_of_their_mean_size": 30.0}, "HSE06-D3(BJ) against r²SCAN+rVV10": {"on_each_member's_sign": {"agree": 4, "disagree": 0}, "on_each_pair's_order": {"agree": 2, "disagree": 1, "too_close_to_tell": 3}, "mean_difference": 0.215, "mean_absolute_difference_as_percent_of_the_mean_size": 53.8, "mean_absolute_difference_in_changes_between_members_as_percent_of_their_mean_size": 155.3}, "ωB97M-V against r²SCAN+rVV10": {"on_each_member's_sign": {"agree": 2, "disagree": 0}, "on_each_pair's_order": {"agree": 0, "disagree": 0, "too_close_to_tell": 1}, "mean_difference": 0.18, "mean_absolute_difference_as_percent_of_the_mean_size": 63.2, "mean_absolute_difference_in_changes_between_members_as_percent_of_their_mean_size": null}}}]}